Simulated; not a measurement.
{"formula": "Y6Mg5Zn", "space_group": "Cmmm", "property": "electric field gradients and quadrupole couplings", "method": {"name": "r²SCAN", "program": "dft", "known_error": "In our tests on 74 crystals, 83 quadrupole couplings of various elements lay typically 10% from the measured ones, and within 25% four times in five, though small ones can be far off."}, "notes": ["The gradients are for atoms at rest. Vzz is the tensor's principal value of largest size. A coupling is the size of eQVzz/h, for the isotope's tabulated quadrupole moment Q (Stone, IAEA, INDC(NDS)-0833, 2021). A site's number counts its element's sites in the structure's order."], "caution": "Some of these results are doubtful; see the notes after them.", "values": {"sites": {"Y1": {"Vzz_1e21_V_per_m2": 1.0, "asymmetry": 0.96}, "Y2": {"Vzz_1e21_V_per_m2": -1.08, "asymmetry": 0.54}, "Mg1": {"Vzz_1e21_V_per_m2": 0.25, "asymmetry": 0.5, "isotope": "25Mg", "quadrupole_coupling_size_MHz": 1.21, "highest_NQR_line_MHz": 0.348}, "Mg2": {"Vzz_1e21_V_per_m2": -0.09, "asymmetry": 0.46, "isotope": "25Mg", "quadrupole_coupling_size_MHz": 0.437, "highest_NQR_line_MHz": 0.126}, "Mg3": {"Vzz_1e21_V_per_m2": -0.07, "asymmetry": 0.13, "isotope": "25Mg", "quadrupole_coupling_size_MHz": 0.347, "highest_NQR_line_MHz": 0.104}, "Zn": {"Vzz_1e21_V_per_m2": 0.28, "asymmetry": 0.08, "Vzz_axis": "along b", "isotope": "67Zn", "quadrupole_coupling_size_MHz": 0.831, "highest_NQR_line_MHz": 0.249}}}, "structure": {"cell": {"a": 5.324, "b": 16.002, "c": 7.56}, "sites": [["Y", "4k", 0, 0, 0.262], ["Y", "8n", 0, 0.3395, 0.2565], ["Mg", "2b", 0.5, 0, 0], ["Mg", "4i", 0, 0.1693, 0], ["Mg", "4j", 0, 0.1734, 0.5], ["Zn", "2c", 0.5, 0, 0.5]], "relaxed_in": "r²SCAN", "starting_structure": "a calculated one from the Alexandria database"}, "ground_state": {"method": "r²SCAN", "program": "dft", "energy_above_hull_meV_per_atom": 14, "magnetic_order": "none"}, "notes_on_the_results": {"notes": ["At Zn, a coarser mesh of k-points changes the gradient by 5%.", "At Y1, Y2, Mg1, Mg2 and Mg3, a coarser mesh of k-points may change the gradient by up to a quarter, or by 0.04 × 10²¹ V/m² where it is small.", "Where the asymmetry is near 1, Vzz's sign and axis say little."]}, "run_times": {"this_property": ["r²SCAN single point with electric field gradients, 2 runs (12 atoms): 11 s (320 k-points) and 14 s (576 k-points) on 16 vCPUs (AMD EPYC)."]}}